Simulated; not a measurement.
{"formula": "AgNbWO6", "space_group": "P-31c", "property": "spin–orbit splittings at the band edges", "method": {"name": "r²SCAN with spin–orbit coupling", "program": "dft", "known_error": "In our tests on 11 semiconductors with no atom heavier than tellurium, r²SCAN's split-off energies were typically 5% under the measured ones (in Carrier and Wei, arXiv:cond-mat/0403409), while its gaps are usually too narrow, and its spin splittings have had only one test against measurement (Sakano et al., arXiv:1205.3005)."}, "notes": ["The bands, and so the gap, were made self-consistent with spin–orbit coupling, with no atom moved.", "The crystal has an inversion, which with time reversal keeps every level twofold, so no band's spins are split.", "The remaining notes are on the crystal's structure and ground state.", "r²SCAN puts Cu's and Ag's filled d levels too high, so such a compound's gap is typically 0.8 to 1.5 eV too narrow, and can close.", "With spin–orbit coupling a gap in r²SCAN is usually too narrow, so it needn't be nearer the real one than the gap without."], "structure": {"cell": {"a": 5.236, "c": 9.983}, "sites": [["Ag", "2b", 0, 0, 0], ["Nb", "2c", "1/3", "2/3", 0.25], ["W", "2d", "2/3", "1/3", 0.25], ["O", "12i", 0.0094, 0.3857, 0.6424]], "relaxed_in": "r²SCAN", "starting_structure": "a calculated one from the Alexandria database"}, "values": {"r²SCAN_gap_without_the_coupling_eV": 1.85, "r²SCAN_gap_with_the_coupling_eV": 1.73, "valence_top_at": "M", "conduction_bottom_at": "H", "valence_spin_splitting_meV": 0, "valence_spin_splitting_coefficient_α_eV_Å": 0, "conduction_spin_splitting_meV": 0, "conduction_spin_splitting_coefficient_α_eV_Å": 0}, "ground_state": {"method": "r²SCAN", "program": "dft", "energy_above_hull_meV_per_atom": 64, "magnetic_order": "none"}, "notes_on_the_results": {"notes": ["Without the coupling, neither edge is a threefold level that lies clear of the other bands, so no split-off energy is given."]}, "run_times": {"this_property": ["r²SCAN+SOC single point with band energies (18 atoms, 48 k-points, with a search for the band edges over many further k-points): 13 s on 16 vCPUs (AMD EPYC)."]}}